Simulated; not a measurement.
{"formula": "LaCuON", "space_group": "P4/nmm", "property": "electric field gradients and quadrupole couplings", "method": {"name": "r²SCAN", "program": "dft", "known_error": "In our tests on 74 crystals, none a known magnet or with a U, 83 quadrupole couplings lay typically 10% from the measured ones, but small ones can be far off, and in four salts with nearly degenerate d orbitals Fe's Mössbauer splittings were mostly 1.6 to 3 times too large."}, "notes": ["The gradients are for atoms at rest. Vzz is the tensor's principal value of largest size. A coupling is the size of eQVzz/h, for the isotope's tabulated quadrupole moment Q (Stone, IAEA, INDC(NDS)-0833, 2021).", "The gradients are those of the magnetic state, whose order, uneven filling of the orbitals or slight distortion can give a site a gradient or an asymmetry that the structure's symmetry forbids. Where it makes a site's atoms differ, the largest is given. An NQR line leaves out the hyperfine field of that order, which would split it.", "The remaining notes are on the crystal's structure and ground state.", "r²SCAN can give a metal moments that are too large, or that the real one lacks, and can choose the wrong order."], "caution": "Some of these results are doubtful; see the notes after them.", "structure": {"origin_choice": 2, "cell": {"a": 3.901, "c": 7.567}, "sites": [["La", "2c", 0.25, 0.25, 0.3293], ["Cu", "2a", 0.75, 0.25, 0], ["O", "2b", 0.75, 0.25, 0.5], ["N", "2c", 0.25, 0.25, 0.9105]], "relaxed_in": "r²SCAN", "starting_structure": "a calculated one from the Open Quantum Materials Database"}, "values": {"sites": {"La": {"Vzz_1e21_V_per_m2": -3.17, "asymmetry": 0.0, "isotope": "139La", "quadrupole_coupling_size_MHz": 15.8, "highest_NQR_line_MHz": 3.38}, "Cu": {"Vzz_1e21_V_per_m2": 3.12, "asymmetry": 0.0, "Vzz_axis": "along c", "isotope": "63Cu", "quadrupole_coupling_size_MHz": 16.6, "highest_NQR_line_MHz": 8.3}, "O": {"Vzz_1e21_V_per_m2": 1.25, "asymmetry": 0.0, "isotope": "17O", "quadrupole_coupling_size_MHz": 0.772, "highest_NQR_line_MHz": 0.231}, "N": {"Vzz_1e21_V_per_m2": -1.39, "asymmetry": 0.0, "isotope": "14N", "quadrupole_coupling_size_MHz": 0.688, "highest_NQR_line_MHz": 0.516}}}, "ground_state": {"method": "r²SCAN", "program": "dft", "energy_above_hull_meV_per_atom": 382, "magnetic_order": "ferromagnetic", "kind_of_order_is_decided_in_this_method": false}, "notes_on_the_results": {"notes": ["By Löwdin's projections, Cu's d orbitals hold 9.48 electrons, and dxy + dx²−y² − (dxz + dyz)/2 − dz² is −0.19, with z along the axis of Vzz. These counts move charge from anions to cations, so they compare only between sites with like neighbours, and to about 0.03 electron. A positive imbalance makes Vzz more positive, but uneven p orbitals, which aren't counted, often outweigh it.", "At La, O and N, a coarser mesh of k-points may change the gradient by up to a quarter, or by 0.04 × 10²¹ V/m² where it is small.", "The remaining notes are on the crystal's structure and ground state.", "Started from a learned potential's guess instead, DFT relaxes the crystal into another form, with space group P4/nmm and 15.37 Å³ per atom, which is 42 meV per atom lower, and which the energy above the hull doesn't count.", "The magnetic order is undecided, since the lowest states are too close to rank with confidence."]}, "run_times": {"this_property": ["r²SCAN single point with electric field gradients, 2 runs (8 atoms, spin-polarised): 25 s (1,536 k-points) and 48 s (3,388 k-points) on 16 vCPUs (AMD EPYC).", "r²SCAN single point (8 atoms, 784 k-points, spin-polarised): 74 s on 4 vCPUs (AMD EPYC).", "Together these used 24 vCPU-minutes."]}}